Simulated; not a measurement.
{"material": "Pt₃Sn on BAs(110)", "family": "metallic compounds on III–V and II–VI semiconductors", "design": {"semiconductor": "BAs", "face": "(110)", "contact": "Pt3Sn"}, "name": "Pt₃Sn on BAs(110)", "semiconductor": "BAs", "semiconductor_face": "(110)", "contact": "Pt3Sn", "contact_structure": "relaxed from COD 1523555", "contact_space_group": "Pm-3m", "spin": "none, so any magnetic order is left out", "terminating_element": null, "segregated_element": null, "method": "Periodic cells of alternating semiconductor and contact, each with two interfaces and its own orientation of the contact, which takes the strain. The learned potential PET-MAD chose each cell's endings and arrangement. Our DFT code then relaxed all but the semiconductor's middle in r²SCAN (PAW, 480 eV). A barrier joins r²SCAN's Fermi level to the bulk's HSE06 band edges through the electrostatic potential in that middle, with spin–orbit coupling in the valence edge. It and the interface energy are means of the cell's two interfaces. The interface energy is against the bulk semiconductor and the strained contact, whose strain energy is the learned potential's, at the chemical potentials given, which are in the middle of any range that is left free, and against the pure element for any added atoms. That with no reservoir has each cell at the potentials that favour it least, of those that the two crystals allow. A relaxation has settled once its forces are under 0.12 eV/Å and the next step promises under 0.03 eV, or once they are under 0.35 eV/Å and two steps have gained under 0.03 eV.", "check_against_measurements": {"summary": "This method failed its comparison with measurements on such contacts. Against 47 published barriers of cleanly laid contacts on III–V crystals, nearly all pure metals and two on an antimony-covered face, it was 0.30 eV off (root mean square), and 0.19 eV too low on average. The difference between two contacts on one crystal was 0.22 eV off, which is worse than the 0.17 eV of predicting none, though the difference between two semiconductors under one metal did beat that. These compounds, the ordered alloys and interface energies are unchecked. So these values are this method's, and aren't known to be a real contact's.", "properties": {}}, "notes": ["arsenic's chemical potential is against its layers as r²SCAN relaxed them, which lie much further apart than in grey arsenic", "every interface is clean and at 0 K; the search lets the outer 3 to 4 Å of each crystal mix, which for a reactive metal can take up most or all of the contact, as that may be only 11 Å thick", "the search is short and can miss the lowest arrangement, and the barriers have no image lowering or band bending", "the k-mesh is shifted to leave out the zone's centre, so states at a band's very edge aren't sampled; a negative barrier means that the Fermi level lies in the band, and its size is rough", "VASP supplied the band edges' small steps from the k-mesh to the true extrema, and the spin–orbit shift"], "caution": "Some of these results are doubtful; see the notes after them.", "electron_barrier_eV": 1.29, "hole_barrier_eV": 0.47, "hse06_band_gap_eV": 1.76, "interface_energy_J_per_m2": 0.73, "interface_energy_with_no_reservoir_J_per_m2": 1.01, "values_are": "means over the cells", "cells_without_a_result": 0, "barrier_standard_error_eV": 0.1, "barrier_standard_error_is": "from the 0.14 eV by which such a contact's cells usually scatter", "chemical_potentials_against_the_elements_eV": {"B": -0.1, "As": -0.1, "Pt": -0.28, "Sn": -0.85}, "cells": [{"contact_face": "(110)", "contact_strains_percent": [3.0, 3.0], "area_angstrom2": 48.6, "formula": "As39B35Pt29Sn8", "electron_barrier_eV": 1.31, "hole_barrier_eV": 0.45, "interface_energy_J_per_m2": 0.55, "k_mesh": [4, 4, 1], "largest_force_eV_per_angstrom": 0.103, "relaxation_settled": true, "thickest_mixed_layer_angstrom": 2.3, "contact_atoms": 37, "contact_atoms_over_3.6_angstrom_from_the_semiconductors": 17, "structure_from_the_learned_potential": {"lattice_angstrom": [[3.384, 4.786, 0.0], [-6.769, 4.786, 0.0], [-1.56, 2.119, 34.332]], "species": ["Pt", "Pt", "Pt", "Pt", "Sn", "Sn", "Pt", "Pt", "B", "Pt", "Pt", "Pt", "Pt", "As", "As", "As", "B", "As", "As", "B", "As", "B", "As", "B", "As", "B", "B", "As", "B", "As", "B", "As", "B", "As", "B", "As", "B", "As", "B", "As", "B", "As", "B", "As", "B", "As", "B", "As", "B", "As", "B", "As", "B", "As", "B", "As", "B", "As", "B", "As", "B", "As", "B", "As", "B", "As", "B", "As", "B", "As", "As", "As", "B", "B", "As", "B", "B", "B", "B", "As", "As", "As", "As", "As", "As", "Pt", "Pt", "Pt", "Pt", "Pt", "Pt", "B", "Pt", "Sn", "Sn", "Pt", "Pt", "Pt", "Pt", "Sn", "Sn", "Pt", "Pt", "Pt", "Pt", "Pt", "Pt", "Sn", "Sn", "Pt", "Pt"], "cartesian_positions_angstrom": [[-0.671, 5.357, -14.838], [-2.423, 3.138, -14.014], [-4.262, 7.475, -13.713], [-5.832, 4.877, -14.01], [-1.512, 7.33, -13.167], [1.49, 5.137, -13.063], [-0.099, 2.242, -12.788], [-3.636, 5.144, -12.189], [-5.787, 5.373, -11.86], [-0.887, 4.733, -12.09], [-4.944, 7.128, -10.819], [-1.758, 2.233, -10.63], [-1.795, 6.908, -10.635], [-3.25, 8.847, -10.389], [-3.493, 3.78, -10.205], [0.019, 3.762, -10.127], [0.051, 0.076, -8.486], [-5.04, 6.069, -8.512], [1.678, 5.966, -8.445], [-3.414, 4.792, -8.395], [-1.707, 5.94, -8.397], [-0.014, 4.778, -8.343], [-3.361, 8.402, -6.812], [1.72, 2.43, -6.785], [-3.407, 3.568, -6.756], [-1.703, 2.4, -6.764], [-1.705, 7.171, -6.748], [0.004, 3.563, -6.728], [-3.388, 4.781, -5.074], [-1.698, 5.978, -5.064], [0.009, 0.007, -5.096], [-5.065, 5.994, -5.093], [-0.001, 4.786, -5.062], [-1.693, 1.194, -5.077], [-1.692, 7.18, -3.384], [-3.384, 3.59, -3.384], [-5.077, 7.18, -3.384], [-3.384, 8.376, -3.384], [-1.692, 2.393, -3.384], [0.0, 3.59, -3.384], [-3.384, 4.786, -1.692], [-1.692, 5.983, -1.692], [-6.769, 4.786, -1.692], [-5.077, 5.983, -1.692], [0.0, 4.786, -1.692], [-1.692, 1.197, -1.692], [-1.692, 7.18, 0.0], [-3.384, 3.59, 0.0], [1.692, 2.393, 0.0], [-3.384, 8.376, 0.0], [-1.692, 2.393, 0.0], [0.0, 3.59, 0.0], [-3.384, 4.786, 1.692], [-1.692, 5.983, 1.692], [0.0, 0.0, 1.692], [-5.077, 5.983, 1.692], [0.0, 4.786, 1.692], [1.692, 5.983, 1.692], [-1.692, 7.18, 3.384], [-3.384, 3.59, 3.384], [-5.077, 7.18, 3.384], [-3.384, 8.376, 3.384], [-1.692, 2.393, 3.384], [0.0, 3.59, 3.384], [-3.384, 4.783, 5.072], [-1.694, 5.982, 5.085], [-0.0, 0.001, 5.074], [-5.076, 5.983, 5.072], [-0.005, 4.781, 5.078], [-1.695, 1.191, 5.082], [-3.382, 3.576, 6.753], [-0.01, 3.579, 6.764], [1.69, 2.409, 6.752], [-1.698, 7.198, 6.774], [-3.387, 8.374, 6.759], [-1.694, 2.385, 6.784], [-3.392, 4.8, 8.381], [-0.019, 4.8, 8.409], [-6.749, 4.806, 8.401], [-5.076, 6.0, 8.428], [-1.702, 5.991, 8.471], [1.692, 5.971, 8.491], [-0.098, 3.828, 10.206], [-3.401, 3.841, 10.187], [-3.309, 8.632, 10.228], [1.676, 2.324, 10.614], [-1.648, 6.975, 10.759], [-1.769, 2.188, 10.79], [-3.693, 5.256, 12.056], [0.734, 4.798, 12.23], [0.206, 0.581, 12.124], [-1.328, 1.703, 12.949], [-2.927, 3.008, 13.275], [-4.58, 7.513, 13.277], [-1.419, 5.73, 13.394], [-0.247, 2.993, 14.281], [-2.202, 8.312, 14.002], [1.395, 5.493, 14.824], [-3.676, 5.397, 14.842], [-2.786, 3.038, 15.979], [0.533, 0.693, 15.797], [-1.1, 5.279, 16.05], [2.203, 3.057, 16.003], [1.298, 5.235, 17.661], [-1.881, 7.878, 16.838], [-0.38, 2.839, 17.305], [-3.529, 5.595, 17.538], [-1.164, 5.074, 18.834], [1.898, 2.83, 18.894], [-2.899, 2.975, 18.662], [0.575, 0.455, 18.472]]}, "structure_relaxed_in_r2scan": {"lattice_angstrom": [[3.384, 4.786, 0.0], [-6.769, 4.786, 0.0], [-1.558, 2.123, 34.399]], "species": ["Pt", "Pt", "Pt", "Pt", "Sn", "Sn", "Pt", "Pt", "B", "Pt", "Pt", "Pt", "Pt", "As", "As", "As", "B", "As", "As", "B", "As", "B", "As", "B", "As", "B", "B", "As", "B", "As", "B", "As", "B", "As", "B", "As", "B", "As", "B", "As", "B", "As", "B", "As", "B", "As", "B", "As", "B", "As", "B", "As", "B", "As", "B", "As", "B", "As", "B", "As", "B", "As", "B", "As", "B", "As", "B", "As", "B", "As", "As", "As", "B", "B", "As", "B", "B", "B", "B", "As", "As", "As", "As", "As", "As", "Pt", "Pt", "Pt", "Pt", "Pt", "Pt", "B", "Pt", "Sn", "Sn", "Pt", "Pt", "Pt", "Pt", "Sn", "Sn", "Pt", "Pt", "Pt", "Pt", "Pt", "Pt", "Sn", "Sn", "Pt", "Pt"], "cartesian_positions_angstrom": [[-0.634, 5.385, -14.87], [-2.402, 3.191, -14.087], [-4.276, 7.417, -13.705], [-5.83, 4.878, -14.018], [-1.484, 7.323, -13.178], [1.504, 5.091, -13.122], [-0.129, 2.207, -12.785], [-3.701, 5.096, -12.143], [-5.827, 5.37, -11.819], [-0.893, 4.748, -12.145], [-4.958, 7.135, -10.805], [-1.736, 2.279, -10.591], [-1.765, 6.92, -10.624], [-3.269, 8.821, -10.379], [-3.498, 3.776, -10.165], [0.043, 3.814, -10.157], [0.037, 0.079, -8.486], [-5.06, 6.058, -8.501], [1.681, 5.983, -8.425], [-3.422, 4.799, -8.378], [-1.711, 5.937, -8.394], [-0.008, 4.793, -8.352], [-3.367, 8.399, -6.806], [1.714, 2.424, -6.782], [-3.402, 3.57, -6.739], [-1.697, 2.399, -6.75], [-1.703, 7.17, -6.747], [0.006, 3.57, -6.723], [-3.389, 4.78, -5.066], [-1.7, 5.978, -5.065], [0.008, 0.002, -5.093], [-5.066, 5.989, -5.09], [-0.002, 4.787, -5.06], [-1.691, 1.19, -5.072], [-1.692, 7.18, -3.384], [-3.384, 3.59, -3.384], [-5.077, 7.18, -3.384], [-3.384, 8.376, -3.384], [-1.692, 2.393, -3.384], [0.0, 3.59, -3.384], [-3.384, 4.786, -1.692], [-1.692, 5.983, -1.692], [-6.769, 4.786, -1.692], [-5.077, 5.983, -1.692], [0.0, 4.786, -1.692], [-1.692, 1.197, -1.692], [-1.692, 7.18, 0.0], [-3.384, 3.59, 0.0], [1.692, 2.393, 0.0], [-3.384, 8.376, 0.0], [-1.692, 2.393, 0.0], [0.0, 3.59, 0.0], [-3.384, 4.786, 1.692], [-1.692, 5.983, 1.692], [0.0, 0.0, 1.692], [-5.077, 5.983, 1.692], [0.0, 4.786, 1.692], [1.692, 5.983, 1.692], [-1.692, 7.18, 3.384], [-3.384, 3.59, 3.384], [-5.077, 7.18, 3.384], [-3.384, 8.376, 3.384], [-1.692, 2.393, 3.384], [0.0, 3.59, 3.384], [-3.385, 4.785, 5.064], [-1.693, 5.981, 5.078], [-0.0, 0.004, 5.071], [-5.076, 5.984, 5.069], [-0.004, 4.784, 5.074], [-1.694, 1.193, 5.081], [-3.382, 3.58, 6.738], [-0.008, 3.583, 6.757], [1.692, 2.408, 6.747], [-1.698, 7.195, 6.769], [-3.388, 8.379, 6.754], [-1.694, 2.388, 6.777], [-3.394, 4.811, 8.374], [-0.019, 4.815, 8.412], [-6.762, 4.826, 8.4], [-5.077, 5.999, 8.41], [-1.702, 5.993, 8.454], [1.685, 5.983, 8.481], [-0.066, 3.832, 10.211], [-3.383, 3.833, 10.168], [-3.324, 8.662, 10.222], [1.705, 2.312, 10.605], [-1.685, 7.008, 10.719], [-1.749, 2.215, 10.788], [-3.678, 5.216, 12.059], [0.817, 4.818, 12.248], [0.214, 0.574, 12.127], [-1.268, 1.756, 12.935], [-2.959, 2.95, 13.276], [-4.57, 7.491, 13.255], [-1.401, 5.672, 13.339], [-0.23, 3.02, 14.269], [-2.215, 8.29, 14.101], [1.458, 5.519, 14.883], [-3.65, 5.434, 14.831], [-2.832, 3.06, 15.964], [0.581, 0.685, 15.848], [-1.07, 5.265, 16.028], [2.195, 3.068, 16.022], [1.279, 5.19, 17.703], [-1.903, 7.855, 16.898], [-0.406, 2.798, 17.269], [-3.528, 5.585, 17.523], [-1.185, 5.045, 18.879], [1.884, 2.83, 18.933], [-2.888, 2.948, 18.631], [0.566, 0.469, 18.512]]}}, {"contact_face": "(110)", "contact_strains_percent": [-2.9, -2.9], "area_angstrom2": 64.8, "formula": "As52B48Pt42Sn12", "electron_barrier_eV": 1.28, "hole_barrier_eV": 0.48, "interface_energy_J_per_m2": 0.9, "rough_electron_barriers_at_the_semiconductors_upper_and_lower_faces_from_the_field_in_its_middle_eV": [1.35, 1.2], "k_mesh": [4, 4, 1], "largest_force_eV_per_angstrom": 0.032, "relaxation_settled": true, "thickest_mixed_layer_angstrom": 0.0, "contact_atoms": 54, "contact_atoms_over_3.6_angstrom_from_the_semiconductors": 33, "structure_from_the_learned_potential": {"lattice_angstrom": [[6.769, 0.0, 0.0], [0.0, 9.573, 0.0], [1.062, -1.592, 35.446]], "species": ["Pt", "Pt", "Pt", "Pt", "Pt", "Pt", "Sn", "Pt", "Pt", "Sn", "Sn", "Pt", "Pt", "Pt", "Pt", "Pt", "Pt", "Pt", "As", "As", "B", "As", "As", "B", "As", "B", "As", "As", "B", "B", "B", "As", "B", "B", "As", "As", "B", "As", "As", "B", "B", "As", "B", "As", "B", "As", "B", "As", "B", "As", "B", "As", "B", "As", "B", "As", "B", "As", "B", "As", "B", "As", "B", "As", "B", "As", "B", "As", "B", "As", "B", "As", "B", "As", "B", "As", "B", "As", "B", "As", "B", "As", "B", "As", "B", "As", "B", "As", "B", "As", "B", "As", "B", "As", "B", "As", "B", "As", "As", "As", "B", "B", "As", "B", "As", "B", "B", "As", "B", "As", "B", "As", "B", "As", "As", "B", "As", "As", "Pt", "Pt", "Pt", "Pt", "Pt", "Pt", "Pt", "Sn", "Pt", "Sn", "Sn", "Pt", "Pt", "Pt", "Pt", "Pt", "Pt", "Pt", "Pt", "Pt", "Pt", "Sn", "Sn", "Sn", "Pt", "Pt", "Pt", "Pt", "Pt", "Pt", "Pt", "Pt", "Pt", "Sn", "Sn", "Sn"], "cartesian_positions_angstrom": [[0.033, 4.977, -14.815], [2.328, 1.616, -14.794], [4.593, 3.25, -14.743], [4.511, 8.149, -14.63], [2.196, 6.665, -14.619], [0.093, 0.065, -14.534], [2.337, 4.075, -13.467], [4.502, 5.715, -13.387], [0.205, 2.599, -13.327], [4.454, 0.846, -13.252], [6.796, 7.406, -13.128], [2.232, 9.234, -12.562], [6.663, 4.978, -11.991], [4.635, 3.118, -11.852], [2.373, 6.181, -11.737], [6.568, 0.584, -11.637], [1.859, 2.263, -10.842], [4.983, 6.89, -10.798], [3.187, 8.507, -10.368], [3.159, 4.267, -10.368], [5.595, 1.976, -10.332], [0.03, 3.643, -10.056], [6.751, 8.381, -10.037], [1.65, 7.198, -10.026], [1.708, 1.188, -8.544], [3.393, 0.006, -8.533], [5.095, 1.166, -8.505], [5.088, 5.999, -8.472], [3.365, 4.865, -8.409], [6.757, 9.54, -8.355], [0.018, 4.806, -8.357], [1.667, 6.041, -8.356], [5.074, 2.386, -6.81], [1.701, 2.386, -6.812], [3.389, 8.386, -6.806], [3.384, 3.578, -6.807], [5.084, 7.204, -6.769], [6.773, 3.567, -6.743], [0.006, 8.382, -6.697], [1.688, 7.206, -6.694], [-0.004, 0.017, -5.049], [5.074, 5.978, -5.088], [0.002, 4.78, -5.067], [5.071, 1.206, -5.087], [3.39, 0.001, -5.094], [1.7, 5.976, -5.053], [3.386, 4.773, -5.089], [1.7, 1.199, -5.094], [1.692, 2.393, -3.384], [0.0, 8.376, -3.384], [1.692, 7.18, -3.384], [0.0, 3.59, -3.384], [5.077, 2.393, -3.384], [3.384, 8.376, -3.384], [5.077, 7.18, -3.384], [3.384, 3.59, -3.384], [3.384, 4.786, -1.692], [1.692, 1.197, -1.692], [3.384, 0.0, -1.692], [1.692, 5.983, -1.692], [0.0, 4.786, -1.692], [5.077, 1.197, -1.692], [0.0, 0.0, -1.692], [5.077, 5.983, -1.692], [5.077, 7.18, 0.0], [3.384, 3.59, 0.0], [5.077, 2.393, 0.0], [3.384, 8.376, 0.0], [1.692, 7.18, 0.0], [0.0, 3.59, 0.0], [1.692, 2.393, 0.0], [0.0, 8.376, 0.0], [0.0, 0.0, 1.692], [5.077, 5.983, 1.692], [0.0, 4.786, 1.692], [5.077, 1.197, 1.692], [3.384, 0.0, 1.692], [1.692, 5.983, 1.692], [3.384, 4.786, 1.692], [1.692, 1.197, 1.692], [1.692, 2.393, 3.384], [0.0, 8.376, 3.384], [1.692, 7.18, 3.384], [0.0, 3.59, 3.384], [5.077, 2.393, 3.384], [3.384, 8.376, 3.384], [5.077, 7.18, 3.384], [3.384, 3.59, 3.384], [3.379, 4.782, 5.072], [1.69, 1.195, 5.094], [3.38, 0.006, 5.063], [1.689, 5.989, 5.094], [0.002, 4.779, 5.074], [5.076, 1.193, 5.077], [0.001, -0.0, 5.088], [5.077, 5.982, 5.059], [5.066, 7.202, 6.714], [3.375, 3.561, 6.747], [0.004, 3.56, 6.755], [3.384, 8.404, 6.752], [5.074, 2.375, 6.773], [1.694, 7.218, 6.79], [6.762, 8.394, 6.807], [1.687, 2.37, 6.814], [5.074, 5.964, 8.337], [0.005, 4.802, 8.36], [3.378, 4.785, 8.379], [1.694, 5.969, 8.456], [3.374, -0.004, 8.458], [5.072, 1.226, 8.51], [6.75, 0.034, 8.515], [1.683, 1.195, 8.581], [5.097, 7.08, 10.003], [3.45, 8.301, 10.087], [3.516, 3.694, 10.114], [5.155, 2.487, 10.158], [6.675, 3.9, 10.209], [6.595, 8.435, 10.272], [1.604, 6.867, 10.752], [1.712, 2.286, 10.83], [5.928, 5.894, 11.578], [5.676, 1.662, 12.005], [3.44, 0.144, 11.982], [3.276, 5.001, 12.059], [5.947, 8.511, 12.649], [1.142, 0.89, 13.231], [3.34, 2.528, 13.283], [3.388, 7.391, 13.292], [5.659, 4.014, 13.424], [1.116, 5.746, 13.446], [1.105, 8.214, 14.693], [5.573, 6.625, 14.706], [1.137, 3.278, 14.782], [5.682, 1.649, 14.844], [3.406, 0.148, 14.835], [3.395, 4.902, 14.847], [5.662, 4.162, 16.276], [1.15, 0.945, 16.325], [3.326, 7.312, 16.244], [3.406, 2.537, 16.273], [5.658, 8.891, 16.241], [1.095, 5.744, 16.268], [3.434, 0.099, 17.739], [5.609, 6.569, 17.728], [1.122, 3.359, 17.765], [5.652, 1.738, 17.775], [1.135, 8.119, 17.764], [3.37, 4.957, 17.783], [3.386, 2.539, 19.208], [5.702, 8.883, 19.259], [1.056, 5.766, 19.24], [1.155, 0.919, 19.222], [3.364, 7.302, 19.248], [5.587, 4.16, 19.228]]}, "structure_relaxed_in_r2scan": {"lattice_angstrom": [[6.769, 0.0, 0.0], [0.0, 9.573, 0.0], [1.03, -1.506, 35.597]], "species": ["Pt", "Pt", "Pt", "Pt", "Pt", "Pt", "Sn", "Pt", "Pt", "Sn", "Sn", "Pt", "Pt", "Pt", "Pt", "Pt", "Pt", "Pt", "As", "As", "B", "As", "As", "B", "As", "B", "As", "As", "B", "B", "B", "As", "B", "B", "As", "As", "B", "As", "As", "B", "B", "As", "B", "As", "B", "As", "B", "As", "B", "As", "B", "As", "B", "As", "B", "As", "B", "As", "B", "As", "B", "As", "B", "As", "B", "As", "B", "As", "B", "As", "B", "As", "B", "As", "B", "As", "B", "As", "B", "As", "B", "As", "B", "As", "B", "As", "B", "As", "B", "As", "B", "As", "B", "As", "B", "As", "B", "As", "As", "As", "B", "B", "As", "B", "As", "B", "B", "As", "B", "As", "B", "As", "B", "As", "As", "B", "As", "As", "Pt", "Pt", "Pt", "Pt", "Pt", "Pt", "Pt", "Sn", "Pt", "Sn", "Sn", "Pt", "Pt", "Pt", "Pt", "Pt", "Pt", "Pt", "Pt", "Pt", "Pt", "Sn", "Sn", "Sn", "Pt", "Pt", "Pt", "Pt", "Pt", "Pt", "Pt", "Pt", "Pt", "Sn", "Sn", "Sn"], "cartesian_positions_angstrom": [[0.1, 4.913, -14.872], [2.344, 1.568, -14.843], [4.649, 3.161, -14.794], [4.626, 8.052, -14.816], [2.301, 6.552, -14.741], [0.112, 0.025, -14.534], [2.402, 4.023, -13.508], [4.556, 5.7, -13.451], [0.231, 2.578, -13.371], [4.413, 0.682, -13.351], [6.94, 7.314, -13.248], [2.195, 9.439, -12.324], [6.61, 4.928, -12.011], [4.603, 3.042, -11.896], [2.386, 6.174, -11.764], [6.425, 0.678, -11.639], [1.837, 2.226, -10.845], [4.963, 6.878, -10.8], [3.184, 8.49, -10.305], [3.146, 4.233, -10.41], [5.549, 2.041, -10.289], [0.041, 3.64, -10.038], [6.731, 8.397, -10.107], [1.632, 7.2, -10.055], [1.695, 1.184, -8.539], [3.381, 0.007, -8.504], [5.082, 1.178, -8.482], [5.086, 5.994, -8.488], [3.356, 4.865, -8.444], [6.744, 9.535, -8.391], [0.021, 4.811, -8.368], [1.662, 6.053, -8.372], [5.066, 2.396, -6.795], [1.687, 2.385, -6.82], [3.388, 8.386, -6.791], [3.375, 3.587, -6.81], [5.082, 7.193, -6.786], [6.762, 3.58, -6.739], [0.002, 8.386, -6.712], [1.688, 7.211, -6.7], [-0.008, 0.016, -5.055], [5.073, 5.976, -5.088], [0.001, 4.783, -5.062], [5.069, 1.209, -5.083], [3.39, 0.004, -5.087], [1.696, 5.98, -5.057], [3.38, 4.777, -5.091], [1.695, 1.198, -5.094], [1.692, 2.393, -3.384], [0.0, 8.376, -3.384], [1.692, 7.18, -3.384], [0.0, 3.59, -3.384], [5.077, 2.393, -3.384], [3.384, 8.376, -3.384], [5.077, 7.18, -3.384], [3.384, 3.59, -3.384], [3.384, 4.786, -1.692], [1.692, 1.197, -1.692], [3.384, 0.0, -1.692], [1.692, 5.983, -1.692], [0.0, 4.786, -1.692], [5.077, 1.197, -1.692], [0.0, 0.0, -1.692], [5.077, 5.983, -1.692], [5.077, 7.18, 0.0], [3.384, 3.59, 0.0], [5.077, 2.393, 0.0], [3.384, 8.376, 0.0], [1.692, 7.18, 0.0], [0.0, 3.59, 0.0], [1.692, 2.393, 0.0], [0.0, 8.376, 0.0], [0.0, 0.0, 1.692], [5.077, 5.983, 1.692], [0.0, 4.786, 1.692], [5.077, 1.197, 1.692], [3.384, 0.0, 1.692], [1.692, 5.983, 1.692], [3.384, 4.786, 1.692], [1.692, 1.197, 1.692], [1.692, 2.393, 3.384], [0.0, 8.376, 3.384], [1.692, 7.18, 3.384], [0.0, 3.59, 3.384], [5.077, 2.393, 3.384], [3.384, 8.376, 3.384], [5.077, 7.18, 3.384], [3.384, 3.59, 3.384], [3.377, 4.784, 5.072], [1.688, 1.192, 5.091], [3.379, 0.007, 5.061], [1.687, 5.985, 5.093], [0.001, 4.78, 5.07], [5.074, 1.195, 5.075], [-0.001, 0.001, 5.087], [5.075, 5.982, 5.056], [5.064, 7.2, 6.712], [3.368, 3.566, 6.752], [0.005, 3.565, 6.749], [3.38, 8.403, 6.747], [5.068, 2.384, 6.768], [1.693, 7.212, 6.797], [6.759, 8.391, 6.801], [1.684, 2.366, 6.814], [5.072, 5.964, 8.34], [0.008, 4.805, 8.366], [3.376, 4.781, 8.402], [1.697, 5.971, 8.461], [3.364, -0.006, 8.458], [5.066, 1.231, 8.504], [6.742, 0.036, 8.51], [1.675, 1.199, 8.576], [5.096, 7.095, 9.994], [3.452, 8.322, 10.099], [3.525, 3.702, 10.144], [5.146, 2.495, 10.145], [6.672, 3.884, 10.202], [6.589, 8.432, 10.246], [1.614, 6.878, 10.738], [1.694, 2.259, 10.819], [5.944, 5.891, 11.562], [5.653, 1.598, 11.962], [3.404, 0.147, 12.008], [3.21, 4.974, 12.108], [6.034, 8.457, 12.654], [1.125, 0.906, 13.259], [3.37, 2.513, 13.306], [3.435, 7.382, 13.271], [5.668, 3.985, 13.38], [1.092, 5.749, 13.524], [1.16, 8.202, 14.742], [5.576, 6.646, 14.75], [1.155, 3.273, 14.803], [5.692, 1.67, 14.875], [3.412, 0.143, 14.864], [3.448, 4.909, 14.871], [5.701, 4.155, 16.311], [1.128, 0.94, 16.364], [3.351, 7.32, 16.328], [3.411, 2.54, 16.273], [5.67, 8.899, 16.253], [1.138, 5.754, 16.304], [3.434, 0.148, 17.769], [5.67, 6.567, 17.751], [1.165, 3.374, 17.814], [5.665, 1.764, 17.857], [1.148, 8.162, 17.858], [3.441, 4.949, 17.841], [3.399, 2.538, 19.265], [5.659, 8.887, 19.309], [1.153, 5.789, 19.278], [1.148, 0.927, 19.305], [3.381, 7.329, 19.335], [5.653, 4.154, 19.291]]}}], "notes_on_the_results": {"notes": ["in cells 1 and 2 the two interfaces together are rich in the semiconductor's anions, as the search could choose among a face's endings and add atoms; a real contact with fewer to draw on could have another barrier", "in 1 of its 2 cells the two crystals have mixed, so the interface isn't abrupt: the barrier there is that of the mixed layer found, and not of the contact's own crystal and face, and the interface energy includes the heat of that reaction, as far as this thin cell and short search let it go", "the search could add or remove atoms at the chemical potentials given, as if from a reservoir, and the interface energy includes what that gained; had the two crystals been their only source, with pure elements left over, the same cells would give 1.01 J/m², or less if those elements reacted in turn"]}, "run_times": ["structure search with the learned potential PET-MAD, 2 runs (111 to 154 atoms): 621 to 858 s each on 16 vCPUs (AMD EPYC).", "r²SCAN relaxation in our DFT code, 2 runs (111 to 154 atoms): 117 to 285 s each on 16 vCPUs (AMD EPYC).", "r²SCAN single point in our DFT code (111 atoms): 507 s on 16 vCPUs (Intel Xeon).", "r²SCAN single point in our DFT code (154 atoms): 323 s on 16 vCPUs (AMD EPYC)."]}